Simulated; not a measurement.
{"formula": "CaVMoO6", "space_group": "Cc", "property": "relaxed structure and formation energy", "method": {"name": "r²SCAN+U (U = 1 eV on V and 2.7 eV on Mo)", "program": "dft", "known_error": "On oxides and halides with a U in our tests, it missed measured formation enthalpies by 0.03 eV per atom and volumes by 1% on average. Its competing phases and elements may have used any of our builds. Put on one zero, their energies agreed within 0.13 meV per atom in nine of ten, but about one magnetic run in fifty ended in another state."}, "notes": ["A learned potential took the relaxation's first steps, and DFT finished it. No distortion of lower symmetry was looked for, except any that an order of spins or orbitals brings, so the crystal may be unstable against one.", "The hull is built from a list of measured and predicted phases of these elements, in the same method. Most of those were relaxed by a learned potential and then loosely by DFT, which in a few left the potential's cell as it was.", "The energies of the metals with a U, and of O₂, F₂ and Cl₂, each have a shift that is fitted to measured formation enthalpies.", "A label such as O1 counts that element's sites, in the structure's order.", "The formation energy is relative to fcc Ca, V's fitted energy, Mo's fitted energy and O₂'s fitted energy.", "Our list of phases has no other structure of this formula, so none was compared.", "In our tests on six oxides and oxyhalides of Ti or V with one d electron, the gap in r²SCAN with a U was 0.1 to 0.7 eV too narrow in three, but about 0.8 too wide in the three whose measured gaps are only 0.1 to 0.2 eV.", "r²SCAN+U can choose the wrong magnetic order, or give one to a crystal that really has none.", "A U can give moments to a compound with one d electron that really has none, as it does the metal SrVO₃, and VO₂, whose ions really pair.", "With a U, an order of the d orbitals can distort a crystal far more than it really does."], "caution": "Some of these results are doubtful; see the notes after them.", "structure": {"cell": {"a": 5.178, "b": 8.673, "c": 10.041, "beta": 91.82}, "sites": [["Ca", "4a", 0, 0.0003, 0], ["V", "4a", 0.0019, 0.329, 0.7787], ["Mo", "4a", 0.0148, 0.3305, 0.2357], ["O", "4a", 0.1198, 0.4881, 0.3655], ["O", "4a", 0.1818, 0.1897, 0.8616], ["O", "4a", 0.1871, 0.1842, 0.3637], ["O", "4a", 0.3123, 0.3148, 0.1465], ["O", "4a", 0.3205, 0.3223, 0.657], ["O", "4a", 0.3666, 0.0025, 0.6521]], "relaxed_in": "r²SCAN+U (U = 1 eV on V and 2.7 eV on Mo)", "before_relaxation": {"source": "a calculated one from the Alexandria database", "space_group": "P-31c", "cell": {"a": 5.168, "c": 10.121}, "sites": [["Ca", "2b", 0, 0, 0], ["V", "2c", "1/3", "2/3", 0.25], ["Mo", "2d", "2/3", "1/3", 0.25], ["O", "12i", 0.0024, 0.3712, 0.6447]]}}, "values": {"formation_energy_eV_per_atom": -2.503, "energy_above_hull_meV_per_atom": 93, "band_gap_eV": 1.23, "gap_is_direct": false, "least_direct_gap_eV": 1.31, "density_g_per_cm3": 4.17, "volume_Å3_per_atom": 12.52, "magnetic_order": "ferromagnetic", "kind_of_order_is_decided_in_this_method": false, "net_moment_μB_per_formula_unit": 1.0, "dimensions_of_bonding": 3, "is_polar": true, "nearest_neighbours_Å": {"V–O": 1.72, "Mo–O": 1.81, "Ca–O": 2.34}, "neighbours": {"Ca": "6 O at 2.34 to 2.41 Å [CaO₆ octahedron, angles 82 to 96°]", "V": "6 O at 1.72 to 2.08 Å [VO₆ octahedron, uneven bonds, angles 77 to 102°]", "Mo": "6 O at 1.81 to 2.18 Å [MoO₆ octahedron, uneven bonds, angles 76 to 101°]", "O1, O2 and O3": "1 V at 1.72 to 1.90 Å, 1 Mo at 1.95 to 2.18 Å and 1 Ca at 2.34 to 2.37 Å", "O4, O5 and O6": "1 Mo at 1.81 to 1.83 Å, 1 V at 2.05 to 2.08 Å (Mo–O–V 97 to 102°) and 1 Ca at 2.40 to 2.41 Å"}, "shortest_distances_of_other_pairs_Å": {"V–Mo": 2.9, "Ca–V": 3.61, "Ca–Mo": 3.71}, "lowest_mixture_of_other_formulas": [{"formula": "CaMoO4", "space_group": "I4_1/a", "share_of_atoms": 0.667, "formation_energy_eV_per_atom": -2.662, "structure_is_from": "the Materials Project"}, {"formula": "VO2", "space_group": "P2_1/c", "share_of_atoms": 0.333, "formation_energy_eV_per_atom": -2.465, "structure_is_from": "our own calculations"}], "energy_above_that_mixture_meV_per_atom": 93}, "notes_on_the_results": {"notes": ["The crystal's relaxation began in space group P-31c with 18 atoms in the primitive cell, and didn't keep that symmetry.", "Through its 6 O, Ca shares corners with 6 V and 6 Mo. Through its 6 O, V shares edges with 3 Mo, and corners with 6 Ca. Through its 6 O, Mo shares edges with 3 V, and corners with 6 Ca.", "The magnetic order is undecided, since the lowest states are too close to rank with confidence.", "Occupations of the d shells' natural orbitals, out of 1 for each spin, with U = 2.7 eV on Mo and 1 eV on V: V, majority 0.96, 0.36, 0.30, 0.24, 0.23 and minority 0.32, 0.28, 0.20, 0.19, 0.12; Mo, majority 0.43, 0.41, 0.39, 0.38, 0.36 and minority 0.42, 0.41, 0.37, 0.36, 0.35.", "The electrons with a U may settle in several states, and this is the lowest that a search found in this cell. The orbitals with a U have less symmetry than the starting structure, and the atoms were free to follow.", "The band gap is indirect, from a point near k = (0, 0.53, 0) to the zone-boundary point k = (0.5, 0.5, −0.5). Both edges of the gap belong to the majority spin. The least direct gap within one spin lies at the zone-boundary point k = (0.5, 0.5, −0.5). Here k is in the reciprocal axes of the conventional cell."]}, "run_times": {"relaxation_and_ground_state": ["The learned potential PET-OMat, first guess at the structure, which DFT may not use (18 atoms): 11 s on 4 vCPUs (Intel Xeon).", "r²SCAN+U single point, 12 runs (18 atoms): from 11 s (42 k-points, light settings) to 51 s (48 k-points, spin-polarised) on 4 vCPUs (AMD EPYC), summing to 5.6 min.", "r²SCAN+U single point, 16 runs (spin-polarised): from 11 s (18 atoms, 42 k-points, light settings) to 3.7 min (72 atoms, 49 k-points) on 16 vCPUs (AMD EPYC), summing to 12 min.", "r²SCAN+U search for the lowest filling of the orbitals, 3 runs (18 atoms, 12 k-points, spin-polarised, light settings): 19 s to 6.4 min each on 4 vCPUs (AMD EPYC), summing to 11 min.", "r²SCAN+U relaxation, 3 runs (18 atoms, 108 k-points, spin-polarised): from 57 s (7 steps) to 88 s (14 steps) on 16 vCPUs (AMD EPYC), summing to 3.5 min.", "r²SCAN+U single point with band energies, 2 runs (18 atoms, 196 k-points, spin-polarised): 29 s (bands at 33 k-points) and 42 s (bands at 81 k-points) on 16 vCPUs (AMD EPYC).", "Together these used 5.4 vCPU-hours."]}}